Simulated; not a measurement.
{"subject": "Diffusion of Cu in place of Si, with one Si vacancy, along the (101) twin boundary of NiSi (MnP type)", "series": ["Vacancies, alone or with a guest, diffusing along the (101) twin boundary of NiSi (MnP type), in which the moving element changes", "Diffusion of Cu in place of Si, with one Si vacancy, along grain boundaries of NiSi (MnP type), in which the boundary changes"], "method": "Plane-wave PAW r²SCAN, at a cutoff of 480 eV, with no spin–orbit coupling, zero-point energy, tunnelling or entropy. The periodic cell has 224 sites and one defect, 10.1 Å from its images. Its size is fixed, as are the atoms at its second boundary, 13.3 Å away. The perfect crystal's cell has 96 sites, and meshes that are about as dense. A learned potential proposed the defect's forms and the hops between them, some of several atoms at once, within about 4.5 Å of the boundary. An optimiser of ours then relaxed on r²SCAN's forces the forms that might be lowest, and the forms and saddles of the lowest routes, aiming at 0.03 eV/Å, on 4 k-points and with a Gaussian smearing of 0.25 eV. Those runs had no spin. It passed by those of the host's hops that the potential, corrected by the case's DFT results, put about 0.3 eV or more under their route's top. Hops in which atoms pass from site to site in a ring round the cell, or that take an antisite about half its width from the rest of the defect, were left out. Each relaxed hop was traced from end to end, in steps that move no atom by more than about 1 Å, so a short one may have no points but its ends and its top. No frequencies were calculated. Each energy is a single point on 21 k-points, with a search for lower electronic states, extrapolated from a smearing of 0.15 eV. There the program solves a few k-points and interpolates to the rest, and the search's trials take a coarser mesh. The other methods are such single points on r²SCAN's deciding structures, on 21 k-points, scaled to their own volume of NiSi: PBEsol (360 eV, lengths × 0.9978) and RPBE (360 eV, lengths × 1.0162). Lengths, charges and moments are r²SCAN's. A route is a chain of hops that carries Cu on without end, at least partly along the named direction, and its migration barrier is its highest point over that defect's lowest form. A guest and its vacancy or extra atom travel together, within about half the cell's width, so routes on which they part are left out. Of the host's atoms only Si was sent from site to site, so forms and routes with antisites weren't sought, though any that turned up count. They could raise or lower the barrier. Each migration barrier counts from the lowest state in its own cell, so where the boundary binds the mover it can have a higher one than the crystal and still carry more.", "known_errors": "In random cases without a gap, a second search, twice as hard and on another potential, changed the easiest direction's value by 0.03 eV on average (2% of the mean value), and by over 0.1 eV in 4 of 32, and the other direction's by 0.02 eV on average (1% of the mean value), and by over 0.1 eV in 3 of 32. In tests, mostly of metals' grain boundaries, a new search in a cell of about twice the area changed the easiest direction's value by 0.15 eV on average (8% of the mean value), and by over 0.1 eV in 7 of 12, and the other direction's by 0.13 eV on average (6% of the mean value), and by over 0.1 eV in 3 of 11. One ordered boundary or interface at 0 K isn't a real one, which is more disordered and has many routes. ", "lab_check": "Too few measurements could be compared to pass or fail our migration barriers in conducting compounds. The mean error of r²SCAN was 1.56 eV for 3 loosely measured activation energies of guests in films of TiN (205% of their size, with all of ours too high). Such measurements disagree widely, and a film may have open gaps between its grains.", "clean_boundary": {"method": "r²SCAN", "crystal": "MnP type", "disorientation_deg": 85.01, "energy_J_m2": 0.573, "excess_volume_A": 0.15, "roomiest_hole_radius_A": 2.06, "roomiest_hole_radius_in_the_bulk_A": 1.93, "repeat_in_coincidence_cells": 2, "found_by": "A search of 978 trials on interatomic potentials, ranked by the learned PET-MAD, varied the grains' slide, the boundary's number of atoms and its repeat, at the crystal's composition. r²SCAN relaxed the lowest candidates, and this is the lowest of those that ended soundly, or the simplest that ties with it."}, "in_the_perfect_crystal": [{"defect": "Cu in place of Si, with one Si vacancy", "searched": {"PET-MAD": {"starts": 53, "forms": 25, "paths": 172}, "r²SCAN": {"forms": 18, "paths": 4, "further_tops_looked_at": 3}}, "forms": [{"form": "A", "Cu": {"neighbours_A": {"Ni": [2.41, 2.42, 2.42, 2.47, 2.48, 2.49], "Si": [2.54, 2.55]}, "next_atom_beyond_those_A": 3.04, "Voronoi_volume_A3": 13.1, "from_the_nearest_Si_site_A": 0.1, "Bader_charge_e": 0.06}, "emptiest_Si_site_before_it_was_emptied": {"neighbours_A": {"Ni": [2.26, 2.31, 2.31, 2.36, 2.39, 2.39], "Si": [2.65, 2.65]}, "next_atom_beyond_those_A": 3.16, "Voronoi_volume_A3": 12.3}, "nearest_atom_to_that_site_now_A": 2.25, "Cu_to_that_A": 5.17, "over_the_lowest_form_eV": {"r²SCAN": 0.0}}, {"form": "B", "Cu": {"neighbours_A": {"Ni": [2.4, 2.42, 2.42, 2.47, 2.48, 2.48], "Si": [2.52, 2.53]}, "next_atom_beyond_those_A": 3.02, "Voronoi_volume_A3": 13.0, "from_the_nearest_Si_site_A": 0.09, "Bader_charge_e": 0.05}, "emptiest_Si_site_before_it_was_emptied": {"neighbours_A": {"Ni": [2.26, 2.31, 2.31, 2.36, 2.39, 2.39], "Si": [2.65, 2.65]}, "next_atom_beyond_those_A": 3.16, "Voronoi_volume_A3": 12.3}, "nearest_atom_to_that_site_now_A": 2.25, "Cu_to_that_A": 5.68, "over_the_lowest_form_eV": {"r²SCAN": 0.03}}, {"form": "C", "Cu": {"neighbours_A": {"Ni": [2.41, 2.42, 2.42, 2.48, 2.48, 2.48], "Si": [2.53, 2.53]}, "next_atom_beyond_those_A": 3.0, "Voronoi_volume_A3": 13.0, "from_the_nearest_Si_site_A": 0.08, "Bader_charge_e": 0.05}, "emptiest_Si_site_before_it_was_emptied": {"neighbours_A": {"Ni": [2.26, 2.31, 2.31, 2.36, 2.39, 2.39], "Si": [2.65, 2.65]}, "next_atom_beyond_those_A": 3.16, "Voronoi_volume_A3": 12.3}, "nearest_atom_to_that_site_now_A": 2.27, "Cu_to_that_A": 5.5, "over_the_lowest_form_eV": {"r²SCAN": 0.05}}, {"form": "D", "Cu": {"neighbours_A": {"Ni": [2.39, 2.42, 2.43, 2.46, 2.47, 2.49], "Si": [2.52, 2.53]}, "next_atom_beyond_those_A": 3.04, "Voronoi_volume_A3": 13.1, "from_the_nearest_Si_site_A": 0.06, "Bader_charge_e": 0.04}, "emptiest_Si_site_before_it_was_emptied": {"neighbours_A": {"Ni": [2.26, 2.31, 2.31, 2.36, 2.39, 2.39], "Si": [2.65, 2.65]}, "next_atom_beyond_those_A": 3.16, "Voronoi_volume_A3": 12.3}, "nearest_atom_to_that_site_now_A": 2.27, "Cu_to_that_A": 3.37, "over_the_lowest_form_eV": {"r²SCAN": 0.18}}, {"form": "E", "Cu": {"neighbours_A": {"Ni": [2.37, 2.43, 2.43, 2.45, 2.47, 2.56], "Si": [2.47]}, "next_atom_beyond_those_A": 2.91, "Voronoi_volume_A3": 14.1, "from_the_nearest_Si_site_A": 0.15, "Bader_charge_e": 0.07}, "emptiest_Si_site_before_it_was_emptied": {"neighbours_A": {"Ni": [2.26, 2.31, 2.31, 2.36, 2.39, 2.39], "Si": [2.65, 2.65]}, "next_atom_beyond_those_A": 3.16, "Voronoi_volume_A3": 12.3}, "nearest_atom_to_that_site_now_A": 2.27, "Cu_to_that_A": 2.53, "over_the_lowest_form_eV": {"r²SCAN": 0.32}}], "main_hops": [{"hop": 1, "between_forms": ["E", "E"], "atoms_that_move_A": [["Cu", 2.42]], "Cu_at_the_top": {"neighbours_A": {"Ni": [2.26, 2.26]}, "next_atom_beyond_those_A": 2.54, "Voronoi_volume_A3": 15.1, "Bader_charge_e": 0.12}, "top_over_its_two_ends_eV": {"r²SCAN": [0.33, 0.33]}, "top_over_the_lowest_form_eV": {"r²SCAN": 0.65}}, {"hop": 2, "between_forms": ["D", "E"], "atoms_that_move_A": [["Si", 3.01]], "Si_at_the_top": {"neighbours_A": {"Ni": [2.15, 2.22, 2.41], "Cu": [2.28], "Si": [2.38]}, "next_atom_beyond_those_A": 2.76, "Voronoi_volume_A3": 13.9, "Bader_charge_e": 0.57}, "top_over_its_two_ends_eV": {"r²SCAN": [0.93, 0.79]}, "top_over_the_lowest_form_eV": {"r²SCAN": 1.11}}, {"hop": 3, "between_forms": ["one that isn't listed", "D"], "atoms_that_move_A": [["Si", 2.43]], "Si_at_the_top": {"neighbours_A": {"Ni": [2.13, 2.14]}, "next_atom_beyond_those_A": 2.45, "Voronoi_volume_A3": 14.3, "Bader_charge_e": 0.67}, "top_over_the_lowest_form_eV": {"r²SCAN": 1.12}}], "lowest_route_in_any_direction": {"hops_in_a_repeat": 10, "repeat_A": 3.35, "highest_hop": 3, "migration_barrier_eV": {"r²SCAN": 1.12, "PBEsol": 1.14, "RPBE": 1.03}}}], "at_the_boundary": [{"defect": "Cu in place of Si, with one Si vacancy", "searched": {"PET-MAD": {"starts": 284, "forms": 411, "paths": 832}, "r²SCAN": {"forms": 55, "paths": 35, "further_tops_looked_at": 31}}, "forms": [{"form": "A", "Cu": {"height_A": 3.1, "neighbours_A": {"Ni": [2.46, 2.49, 2.49, 2.49, 2.49, 2.58], "Si": [2.51, 2.51, 2.67]}, "next_atom_beyond_those_A": 3.0, "Voronoi_volume_A3": 13.2, "from_the_nearest_Si_site_A": 0.12, "Bader_charge_e": 0.05}, "emptiest_Si_site_before_it_was_emptied": {"height_A": 3.19, "neighbours_A": {"Ni": [2.31, 2.35, 2.35, 2.39, 2.4, 2.4], "Si": [2.63, 2.63]}, "next_atom_beyond_those_A": 2.9, "Voronoi_volume_A3": 12.6}, "nearest_atom_to_that_site_now_A": 2.33, "Cu_to_that_A": 6.69, "over_the_lowest_form_eV": {"r²SCAN": 0.0}}, {"form": "B", "Cu": {"height_A": 3.07, "neighbours_A": {"Ni": [2.48, 2.48, 2.48, 2.5, 2.51, 2.56], "Si": [2.51, 2.53, 2.65]}, "next_atom_beyond_those_A": 3.01, "Voronoi_volume_A3": 13.2, "from_the_nearest_Si_site_A": 0.15, "Bader_charge_e": 0.06}, "emptiest_Si_site_before_it_was_emptied": {"height_A": 2.58, "neighbours_A": {"Ni": [2.26, 2.3, 2.3, 2.34, 2.35, 2.37], "Si": [2.63, 2.64]}, "next_atom_beyond_those_A": 3.13, "Voronoi_volume_A3": 12.1}, "nearest_atom_to_that_site_now_A": 2.24, "Cu_to_that_A": 6.16, "over_the_lowest_form_eV": {"r²SCAN": 0.04}}, {"form": "C", "Cu": {"height_A": 1.86, "neighbours_A": {"Ni": [2.42, 2.44, 2.44, 2.46, 2.49], "Si": [2.49, 2.49, 2.63]}, "next_atom_beyond_those_A": 2.99, "Voronoi_volume_A3": 13.6, "from_the_nearest_Si_site_A": 0.08, "Bader_charge_e": 0.08}, "emptiest_Si_site_before_it_was_emptied": {"height_A": 3.19, "neighbours_A": {"Ni": [2.31, 2.35, 2.35, 2.39, 2.4, 2.4], "Si": [2.63, 2.63]}, "next_atom_beyond_those_A": 2.9, "Voronoi_volume_A3": 12.6}, "nearest_atom_to_that_site_now_A": 2.34, "Cu_to_that_A": 7.17, "over_the_lowest_form_eV": {"r²SCAN": 0.07}}, {"form": "D", "Cu": {"height_A": 0.12, "neighbours_A": {"Ni": [2.33, 2.34, 2.48, 2.54, 2.69, 2.69], "Si": [2.48, 2.5]}, "next_atom_beyond_those_A": 2.98, "Voronoi_volume_A3": 13.7, "from_the_nearest_Si_site_A": 0.47, "Bader_charge_e": 0.08}, "emptiest_Si_site_before_it_was_emptied": {"height_A": 3.19, "neighbours_A": {"Ni": [2.31, 2.35, 2.35, 2.39, 2.4, 2.4], "Si": [2.63, 2.63]}, "next_atom_beyond_those_A": 2.9, "Voronoi_volume_A3": 12.6}, "nearest_atom_to_that_site_now_A": 2.33, "Cu_to_that_A": 4.72, "over_the_lowest_form_eV": {"r²SCAN": 0.24}}, {"form": "E", "Cu": {"height_A": 0.23, "neighbours_A": {"Ni": [2.37, 2.39, 2.5, 2.54, 2.6, 2.77], "Si": [2.57, 2.58, 2.79, 2.96]}, "next_atom_beyond_those_A": 3.19, "Voronoi_volume_A3": 14.2, "from_the_nearest_Si_site_A": 0.32, "Bader_charge_e": 0.11}, "emptiest_Si_site_before_it_was_emptied": {"height_A": 1.82, "neighbours_A": {"Ni": [2.29, 2.31, 2.32, 2.32, 2.44], "Si": [2.66, 2.67, 2.71]}, "next_atom_beyond_those_A": 2.93, "Voronoi_volume_A3": 13.4}, "nearest_atom_to_that_site_now_A": 2.26, "Cu_to_that_A": 4.57, "over_the_lowest_form_eV": {"r²SCAN": 0.35}}, {"form": "F", "Cu": {"height_A": 1.87, "neighbours_A": {"Ni": [2.42, 2.43, 2.43, 2.46, 2.48], "Si": [2.47, 2.53, 2.64]}, "next_atom_beyond_those_A": 3.0, "Voronoi_volume_A3": 13.6, "from_the_nearest_Si_site_A": 0.11, "Bader_charge_e": 0.08}, "emptiest_Si_site_before_it_was_emptied": {"height_A": 1.82, "neighbours_A": {"Ni": [2.29, 2.31, 2.32, 2.32, 2.44], "Si": [2.66, 2.67, 2.71]}, "next_atom_beyond_those_A": 2.93, "Voronoi_volume_A3": 13.4}, "nearest_atom_to_that_site_now_A": 2.27, "Cu_to_that_A": 5.31, "over_the_lowest_form_eV": {"r²SCAN": 0.42}}, {"form": "G", "Cu": {"height_A": 1.87, "neighbours_A": {"Ni": [2.42, 2.43, 2.44, 2.47, 2.48], "Si": [2.49, 2.51, 2.62]}, "next_atom_beyond_those_A": 2.98, "Voronoi_volume_A3": 13.6, "from_the_nearest_Si_site_A": 0.09, "Bader_charge_e": 0.08}, "emptiest_Si_site_before_it_was_emptied": {"height_A": 0.21, "neighbours_A": {"Ni": [2.29, 2.31, 2.31, 2.36, 2.37], "Si": [2.67, 2.67]}, "next_atom_beyond_those_A": 3.08, "Voronoi_volume_A3": 13.5}, "nearest_atom_to_that_site_now_A": 2.24, "Cu_to_that_A": 4.08, "over_the_lowest_form_eV": {"r²SCAN": 0.57}}, {"form": "H", "Cu": {"height_A": 0.37, "neighbours_A": {"Ni": [2.3, 2.35, 2.58, 2.61, 2.63, 2.64], "Si": [2.36, 2.47]}, "next_atom_beyond_those_A": 3.23, "Voronoi_volume_A3": 14.4, "from_the_nearest_Si_site_A": 1.32, "Bader_charge_e": -0.03}, "emptiest_Si_site_before_it_was_emptied": {"height_A": 1.82, "neighbours_A": {"Ni": [2.29, 2.31, 2.32, 2.32, 2.44], "Si": [2.66, 2.67, 2.71]}, "next_atom_beyond_those_A": 2.93, "Voronoi_volume_A3": 13.4}, "nearest_atom_to_that_site_now_A": 2.2, "Cu_to_that_A": 2.29, "over_the_lowest_form_eV": {"r²SCAN": 0.66}}, {"form": "I", "Cu": {"height_A": 0.61, "neighbours_A": {"Si": [2.33, 2.34, 2.41], "Ni": [2.34, 2.4, 2.44, 2.48, 2.71, 2.71]}, "next_atom_beyond_those_A": 3.18, "Voronoi_volume_A3": 12.6, "from_the_nearest_Si_site_A": 1.55, "Bader_charge_e": -0.2}, "emptiest_Si_site_before_it_was_emptied": {"height_A": 3.19, "neighbours_A": {"Ni": [2.31, 2.35, 2.35, 2.39, 2.4, 2.4], "Si": [2.63, 2.63]}, "next_atom_beyond_those_A": 2.9, "Voronoi_volume_A3": 12.6}, "nearest_atom_to_that_site_now_A": 2.28, "Cu_to_that_A": 5.5, "over_the_lowest_form_eV": {"r²SCAN": 0.7}}, {"form": "J", "Cu": {"height_A": 1.87, "neighbours_A": {"Ni": [2.4, 2.42, 2.44, 2.44, 2.48], "Si": [2.46, 2.62, 2.85]}, "next_atom_beyond_those_A": 3.08, "Voronoi_volume_A3": 14.4, "from_the_nearest_Si_site_A": 0.08, "Bader_charge_e": 0.06}, "emptiest_Si_site_before_it_was_emptied": {"height_A": 0.21, "neighbours_A": {"Ni": [2.29, 2.31, 2.31, 2.36, 2.37], "Si": [2.67, 2.67]}, "next_atom_beyond_those_A": 3.08, "Voronoi_volume_A3": 13.5}, "nearest_atom_to_that_site_now_A": 2.27, "Cu_to_that_A": 2.68, "over_the_lowest_form_eV": {"r²SCAN": 0.84}}, {"form": "K", "Cu": {"height_A": 0.31, "neighbours_A": {"Ni": [2.39, 2.41, 2.47, 2.49, 2.56, 2.73], "Si": [2.6, 2.63, 2.98, 3.02, 3.03]}, "next_atom_beyond_those_A": 3.37, "Voronoi_volume_A3": 14.2, "from_the_nearest_Si_site_A": 0.16, "Bader_charge_e": 0.13}, "emptiest_Si_site_before_it_was_emptied": {"height_A": 3.19, "neighbours_A": {"Ni": [2.31, 2.35, 2.35, 2.39, 2.4, 2.4], "Si": [2.63, 2.63]}, "next_atom_beyond_those_A": 2.9, "Voronoi_volume_A3": 12.6}, "nearest_atom_to_that_site_now_A": 2.19, "Cu_to_that_A": 4.47, "host_atoms_well_off_their_sites": 1, "over_the_lowest_form_eV": {"r²SCAN": 1.11}}], "main_hops": [{"hop": 1, "between_forms": ["one that isn't listed", "one that isn't listed"], "atoms_that_move_A": [["Si", 1.68], ["Si", 1.26]], "Si_at_the_top": {"height_A": 1.62, "neighbours_A": {"Ni": [2.27, 2.35, 2.36, 2.38, 2.56, 2.88], "Si": [2.54, 2.57, 2.58, 2.68]}, "next_atom_beyond_those_A": 3.1, "Voronoi_volume_A3": 13.5, "Bader_charge_e": 0.37}, "top_over_the_lowest_form_eV": {"r²SCAN": 1.23}}, {"hop": 2, "between_forms": ["one that isn't listed", "one that isn't listed"], "atoms_that_move_A": [["Si", 2.61]], "Si_at_the_top": {"height_A": 1.18, "neighbours_A": {"Ni": [2.14, 2.18, 2.26]}, "next_atom_beyond_those_A": 2.54, "Voronoi_volume_A3": 15.9, "Bader_charge_e": 0.62}, "top_over_the_lowest_form_eV": {"r²SCAN": 1.24}}, {"hop": 3, "between_forms": ["one that isn't listed", "one that isn't listed"], "atoms_that_move_A": [["Si", 2.18]], "Si_at_the_top": {"height_A": 1.24, "neighbours_A": {"Ni": [2.15, 2.19, 2.25]}, "next_atom_beyond_those_A": 2.54, "Voronoi_volume_A3": 15.8, "Bader_charge_e": 0.59}, "top_over_the_lowest_form_eV": {"r²SCAN": 1.24}}, {"hop": 4, "between_forms": ["H", "J"], "atoms_that_move_A": [["Cu", 2.32]], "Cu_at_the_top": {"height_A": 1.58, "neighbours_A": {"Ni": [2.29, 2.37, 2.43], "Si": [2.3, 2.41]}, "next_atom_beyond_those_A": 2.76, "Voronoi_volume_A3": 14.8, "Bader_charge_e": -0.01}, "top_over_its_two_ends_eV": {"r²SCAN": [0.59, 0.4]}, "top_over_the_lowest_form_eV": {"r²SCAN": 1.25}}, {"hop": 5, "between_forms": ["I", "D"], "atoms_that_move_A": [["Si", 2.89], ["Cu", 1.12]], "Cu_at_the_top": {"height_A": 0.47, "neighbours_A": {"Si": [2.24, 2.39, 2.39], "Ni": [2.36, 2.41, 2.45, 2.45, 2.58]}, "next_atom_beyond_those_A": 2.99, "Voronoi_volume_A3": 12.8, "Bader_charge_e": -0.12}, "top_over_its_two_ends_eV": {"r²SCAN": [0.55, 1.01]}, "top_over_the_lowest_form_eV": {"r²SCAN": 1.25}}, {"hop": 6, "between_forms": ["F", "G"], "atoms_that_move_A": [["Si", 2.54]], "Si_at_the_top": {"height_A": 0.54, "neighbours_A": {"Ni": [2.11, 2.12, 2.35, 2.42], "Si": [2.55]}, "next_atom_beyond_those_A": 2.87, "Voronoi_volume_A3": 15.7, "Bader_charge_e": 0.73}, "top_over_its_two_ends_eV": {"r²SCAN": [0.86, 0.7]}, "top_over_the_lowest_form_eV": {"r²SCAN": 1.27}}, {"hop": 7, "between_forms": ["C", "one that isn't listed"], "atoms_that_move_A": [["Si", 3.22]], "Si_at_the_top": {"height_A": 2.52, "neighbours_A": {"Ni": [2.23, 2.26, 2.34, 2.41], "Si": [2.44, 2.54, 2.55]}, "next_atom_beyond_those_A": 2.91, "Voronoi_volume_A3": 13.7, "Bader_charge_e": 0.39}, "top_over_the_lowest_form_eV": {"r²SCAN": 1.28}}, {"hop": 8, "between_forms": ["E", "K"], "atoms_that_move_A": [["Si", 2.29]], "Si_at_the_top": {"height_A": 2.53, "neighbours_A": {"Ni": [2.22, 2.26, 2.27, 2.41], "Si": [2.42, 2.55, 2.55]}, "next_atom_beyond_those_A": 2.88, "Voronoi_volume_A3": 13.6, "Bader_charge_e": 0.46}, "top_over_its_two_ends_eV": {"r²SCAN": [1.0, 0.24]}, "top_over_the_lowest_form_eV": {"r²SCAN": 1.35}}], "lowest_route_along_[010]": {"hops_in_a_repeat": 25, "repeat_A": {"[010]": 6.69, "[-101]": 0.0}, "highest_hop": 6, "migration_barrier_eV": {"r²SCAN": 1.27, "PBEsol": 1.32, "RPBE": 1.17}}, "lowest_route_along_[-101]": {"hops_in_a_repeat": 34, "repeat_A": {"[010]": 0.0, "[-101]": 7.56}, "highest_hop": 8, "migration_barrier_eV": {"r²SCAN": 1.35, "PBEsol": 1.37, "RPBE": 1.19}}}], "result": {"in the perfect crystal": {"migration_barrier_eV": {"r²SCAN": 1.12, "PBEsol": 1.14, "RPBE": 1.03}}, "along [010]": {"migration_barrier_eV": {"r²SCAN": 1.27, "PBEsol": 1.32, "RPBE": 1.17}}, "along [-101]": {"migration_barrier_eV": {"r²SCAN": 1.35, "PBEsol": 1.37, "RPBE": 1.19}}, "segregation_energy_eV_negative_if_bound": {"r²SCAN": -0.01, "PBEsol": 0.03, "RPBE": -0.02}, "easiest_top_over_the_lowest_state_in_the_perfect_crystal_eV": {"r²SCAN": 1.27, "PBEsol": 1.34, "RPBE": 1.15}, "easiest_direction_less_the_perfect_crystal_eV": {"r²SCAN": 0.16, "PBEsol": 0.17, "RPBE": 0.13}, "agreement": "The methods agree on the sign. In r²SCAN, PBEsol and RPBE the migration barrier is higher along the boundary. They span 0.04 eV, or 24% of the largest.", "with_the_segregation_energy_counted": {"about": "That difference plus the segregation energy is the change in the activation energy of the flux that this defect carries, while it's dilute and in equilibrium with the perfect crystal. A strongly bound one soon fills its sites, and then gains less. Another defect may carry more.", "easiest_direction_less_the_perfect_crystal_eV": {"r²SCAN": 0.15, "PBEsol": 0.2, "RPBE": 0.12}, "agreement": "The methods agree on the sign. In r²SCAN, PBEsol and RPBE that flux has a higher activation energy along the boundary. They span 0.08 eV, or 40% of the largest."}, "log10_rates": {"about": "The common logarithm of (kT/h) exp(−E/kT), per second, with that migration barrier as E. The prefactor is assumed, and entropies and correlation are left out, so it may be off by a few powers of ten. It's for a defect that is already there.", "at_100_C": {"easiest direction": {"r²SCAN": -4.3, "PBEsol": -4.9, "RPBE": -2.9, "spread": 2.0}, "perfect crystal": {"r²SCAN": -2.2, "PBEsol": -2.5, "RPBE": -1.0, "spread": 1.5}}, "at_400_C": {"easiest direction": {"r²SCAN": 3.6, "PBEsol": 3.3, "RPBE": 4.4, "spread": 1.1}, "perfect crystal": {"r²SCAN": 4.8, "PBEsol": 4.6, "RPBE": 5.4, "spread": 0.8}}}}, "structures": {"of": "Cu in place of Si, with one Si vacancy, at the boundary, relaxed in r²SCAN", "cell_A": [[6.6893, 7.5588, 0.0], [-6.6893, 7.5588, 0.0], [0.0, 0.0, 26.6576]], "boundary_at_z_A": 13.33, "symbols": "Ni Ni Ni Ni Ni Ni Ni Ni Ni Ni Ni Ni Ni Ni Ni Ni Ni Ni Ni Ni Ni Ni Ni Ni Si Si Si Si Si Si Si Si Si Si Si Si Si Si Si Si Ni Ni Ni Ni Ni Ni Ni Ni Ni Ni Ni Ni Ni Ni Ni Ni Ni Ni Ni Ni Ni Ni Ni Ni Ni Ni Ni Ni Ni Ni Ni Ni Ni Ni Ni Ni Ni Ni Ni Ni Ni Ni Ni Ni Ni Ni Ni Ni Ni Ni Ni Ni Ni Ni Ni Ni Ni Ni Ni Ni Ni Ni Ni Ni Ni Ni Ni Ni Ni Ni Ni Ni Ni Ni Ni Ni Ni Ni Ni Ni Ni Ni Ni Ni Ni Ni Ni Ni Si Si Si Si Si Si Si Si Si Si Si Si Si Si Si Si Si Si Si Si Si Si Si Si Si Si Si Si Si Si Si Si Si Si Si Si Si Si Si Si Si Si Si Si Si Si Si Si Si Si Si Si Si Si Si Si Si Si Si Si Si Si Si Si Si Si Si Si Si Si Si Si Si Si Si Si Si Si Si Si Si Si Si Si Si Si Si Si Si Si Si Si Si Si Cu", "lowest_form_A": [[0.57, 6.38, 0.34], [4.44, 6.38, 0.34], [0.96, 4.14, 1.7], [4.05, 4.14, 1.7], [2.51, 0.21, 1.78], [5.85, 0.26, 1.91], [5.85, 4.04, 24.75], [2.51, 3.99, 24.88], [0.96, 0.36, 24.96], [4.05, 0.36, 24.96], [4.44, 2.61, 26.31], [0.57, 2.6, 26.31], [0.57, 13.94, 0.34], [4.44, 13.94, 0.34], [0.96, 11.7, 1.7], [4.05, 11.7, 1.7], [2.51, 7.77, 1.78], [5.85, 7.82, 1.91], [5.85, 11.6, 24.75], [2.51, 11.55, 24.88], [0.96, 7.92, 24.96], [4.05, 7.92, 24.96], [4.44, 10.16, 26.31], [0.57, 10.16, 26.31], [2.51, 5.13, 0.21], [5.85, 4.46, 0.3], [0.84, 1.82, 1.82], [4.18, 1.82, 1.82], [0.84, 5.6, 24.84], [4.18, 5.6, 24.84], [5.85, 0.68, 26.36], [2.51, 1.35, 26.45], [2.51, 12.69, 0.21], [5.85, 12.02, 0.3], [0.84, 9.38, 1.82], [4.18, 9.38, 1.82], [0.84, 13.16, 24.84], [4.18, 13.16, 24.84], [5.85, 8.24, 26.36], [2.51, 8.91, 26.45], [0.83, 2.87, 4.02], [4.18, 2.86, 4.02], [2.51, 6.6, 4.14], [5.86, 6.57, 4.14], [4.16, 0.65, 5.45], [0.84, 0.67, 5.45], [5.86, 4.37, 5.51], [2.51, 4.38, 5.54], [4.2, 6.98, 7.79], [0.83, 6.99, 7.77], [5.82, 3.13, 7.84], [2.52, 3.15, 7.85], [0.83, 4.71, 9.15], [4.18, 4.78, 9.21], [5.74, 0.96, 9.3], [2.59, 0.95, 9.32], [0.84, 3.55, 11.4], [4.18, 3.65, 11.56], [5.6, 7.24, 11.76], [2.79, 7.25, 11.76], [2.19, 4.99, 12.99], [6.17, 4.99, 12.97], [6.13, 1.23, 13.68], [2.23, 1.23, 13.68], [5.72, 3.44, 15.01], [2.64, 3.43, 15.02], [4.18, 7.34, 15.09], [0.84, 7.3, 15.19], [5.86, 4.71, 17.35], [2.5, 4.7, 17.35], [4.18, 0.96, 17.45], [0.84, 1.0, 17.46], [2.51, 6.92, 18.78], [5.85, 6.92, 18.78], [0.83, 3.2, 18.82], [4.18, 3.21, 18.87], [2.51, 0.59, 21.11], [5.86, 0.59, 21.15], [0.84, 4.44, 21.19], [4.18, 4.43, 21.2], [5.85, 2.79, 22.52], [2.51, 2.83, 22.52], [0.83, 6.64, 22.63], [4.18, 6.64, 22.63], [0.83, 10.42, 4.03], [4.18, 10.42, 4.02], [2.5, 14.16, 4.14], [5.85, 14.13, 4.14], [4.19, 8.2, 5.45], [0.84, 8.23, 5.46], [5.85, 11.94, 5.5], [2.5, 11.93, 5.55], [4.16, 14.53, 7.79], [0.83, 14.53, 7.8], [5.84, 10.71, 7.84], [2.54, 10.69, 7.85], [0.83, 12.24, 9.14], [4.19, 12.33, 9.21], [5.78, 8.51, 9.32], [2.62, 8.52, 9.3], [0.84, 11.1, 11.39], [4.18, 11.21, 11.56], [5.57, 14.81, 11.76], [2.76, 14.8, 11.76], [2.19, 12.55, 12.97], [6.17, 12.55, 12.99], [6.14, 8.79, 13.68], [2.23, 8.79, 13.68], [5.72, 10.99, 15.02], [2.64, 10.99, 15.02], [4.18, 14.9, 15.09], [0.84, 14.87, 15.2], [5.86, 12.26, 17.35], [2.5, 12.26, 17.35], [4.18, 8.52, 17.46], [0.84, 8.56, 17.46], [2.51, 14.48, 18.78], [5.85, 14.48, 18.78], [0.83, 10.76, 18.82], [4.18, 10.77, 18.87], [2.51, 8.15, 21.11], [5.86, 8.15, 21.15], [0.84, 12.0, 21.19], [4.18, 11.99, 21.2], [5.85, 10.35, 22.52], [2.51, 10.39, 22.52], [0.83, 14.2, 22.63], [4.19, 14.2, 22.63], [0.83, 6.3, 2.59], [4.19, 6.3, 2.59], [5.86, 4.37, 3.2], [2.51, 4.4, 3.32], [2.5, 1.3, 3.83], [5.85, 1.3, 3.89], [4.19, 5.95, 5.7], [0.84, 5.96, 5.7], [4.17, 2.84, 6.29], [0.83, 2.87, 6.3], [5.84, 0.93, 7.04], [2.49, 0.94, 7.06], [5.88, 5.4, 7.68], [2.49, 5.42, 7.68], [0.84, 2.41, 9.44], [4.17, 2.56, 9.52], [4.21, 6.95, 10.05], [5.96, 5.2, 10.7], [2.44, 5.18, 10.72], [5.84, 1.98, 11.48], [0.84, 6.99, 12.9], [4.18, 6.07, 13.15], [4.18, 2.42, 13.49], [0.84, 3.13, 13.61], [2.51, 5.74, 15.16], [5.86, 5.75, 15.15], [2.5, 1.26, 15.9], [5.86, 1.26, 15.9], [0.84, 3.2, 16.51], [4.18, 3.17, 16.64], [4.18, 6.27, 17.15], [0.84, 6.28, 17.19], [2.51, 1.63, 19.0], [5.85, 1.62, 19.02], [2.5, 4.72, 19.62], [5.86, 4.71, 19.62], [0.83, 6.64, 20.35], [4.18, 6.64, 20.36], [0.84, 2.18, 20.96], [4.18, 2.17, 20.97], [5.85, 5.08, 22.77], [2.51, 5.08, 22.83], [2.51, 0.62, 23.34], [5.85, 0.59, 23.46], [0.83, 2.52, 24.07], [4.18, 2.52, 24.07], [0.83, 13.86, 2.59], [4.18, 13.86, 2.59], [5.85, 11.93, 3.2], [2.51, 11.96, 3.32], [2.51, 8.86, 3.84], [5.85, 8.86, 3.89], [4.18, 13.5, 5.7], [0.84, 13.53, 5.72], [4.19, 10.4, 6.29], [0.83, 10.43, 6.32], [5.87, 8.49, 7.05], [2.52, 8.49, 7.05], [5.86, 12.97, 7.66], [2.48, 12.96, 7.7], [0.84, 9.94, 9.44], [4.2, 10.12, 9.52], [4.15, 14.51, 10.05], [2.51, 17.09, 11.48], [5.92, 12.74, 10.72], [2.4, 12.75, 10.7], [5.85, 9.53, 11.48], [2.52, 9.54, 11.48], [0.84, 14.54, 12.92], [4.18, 13.63, 13.15], [4.18, 9.98, 13.49], [0.84, 10.68, 13.6], [2.5, 13.3, 15.15], [5.85, 13.3, 15.16], [2.5, 8.82, 15.9], [5.86, 8.82, 15.9], [0.84, 10.76, 16.51], [4.18, 10.73, 16.64], [4.18, 13.83, 17.15], [0.84, 13.84, 17.2], [2.5, 9.18, 19.0], [5.85, 9.18, 19.02], [2.5, 12.28, 19.61], [5.86, 12.27, 19.62], [0.83, 14.2, 20.35], [4.18, 14.2, 20.36], [0.84, 9.74, 20.96], [4.18, 9.73, 20.97], [5.85, 12.64, 22.77], [2.51, 12.64, 22.83], [2.51, 8.18, 23.34], [5.85, 8.15, 23.46], [0.83, 10.08, 24.07], [4.18, 10.08, 24.07], [0.84, 7.05, 10.23]], "top_of_the_easiest_route_A": [[0.57, 6.38, 0.34], [4.44, 6.38, 0.34], [0.96, 4.14, 1.7], [4.05, 4.14, 1.7], [2.51, 0.21, 1.78], [5.85, 0.26, 1.91], [5.85, 4.04, 24.75], [2.51, 3.99, 24.88], [0.96, 0.36, 24.96], [4.05, 0.36, 24.96], [4.44, 2.61, 26.31], [0.57, 2.6, 26.31], [0.57, 13.94, 0.34], [4.44, 13.94, 0.34], [0.96, 11.7, 1.7], [4.05, 11.7, 1.7], [2.51, 7.77, 1.78], [5.85, 7.82, 1.91], [5.85, 11.6, 24.75], [2.51, 11.55, 24.88], [0.96, 7.92, 24.96], [4.05, 7.92, 24.96], [4.44, 10.16, 26.31], [0.57, 10.16, 26.31], [2.51, 5.13, 0.21], [5.85, 4.46, 0.3], [0.84, 1.82, 1.82], [4.18, 1.82, 1.82], [0.84, 5.6, 24.84], [4.18, 5.6, 24.84], [5.85, 0.68, 26.36], [2.51, 1.35, 26.45], [2.51, 12.69, 0.21], [5.85, 12.02, 0.3], [0.84, 9.38, 1.82], [4.18, 9.38, 1.82], [0.84, 13.16, 24.84], [4.18, 13.16, 24.84], [5.85, 8.24, 26.36], [2.51, 8.91, 26.45], [0.84, 2.86, 4.03], [4.19, 2.86, 4.02], [2.51, 6.61, 4.13], [5.86, 6.57, 4.14], [4.18, 0.64, 5.44], [0.86, 0.66, 5.46], [5.86, 4.37, 5.5], [2.52, 4.36, 5.54], [4.19, 6.98, 7.78], [0.84, 6.97, 7.81], [5.85, 3.14, 7.85], [2.56, 3.14, 7.86], [0.84, 4.77, 9.17], [4.19, 4.76, 9.18], [5.87, 0.9, 9.22], [2.56, 0.93, 9.28], [0.91, 3.49, 11.4], [4.1, 3.71, 11.58], [5.75, 7.21, 11.62], [2.65, 7.23, 11.62], [2.22, 5.0, 12.99], [6.11, 4.96, 12.99], [6.06, 1.13, 13.77], [2.18, 1.24, 13.66], [5.72, 3.42, 15.03], [2.65, 3.46, 15.02], [4.17, 7.35, 15.11], [0.86, 7.38, 15.24], [5.88, 4.72, 17.35], [2.5, 4.72, 17.36], [4.14, 1.01, 17.5], [0.77, 1.04, 17.47], [2.5, 6.92, 18.78], [5.84, 6.93, 18.79], [0.83, 3.22, 18.85], [4.18, 3.22, 18.88], [2.5, 0.59, 21.12], [5.85, 0.59, 21.16], [0.84, 4.44, 21.21], [4.17, 4.44, 21.2], [5.85, 2.8, 22.52], [2.5, 2.83, 22.53], [0.83, 6.65, 22.63], [4.18, 6.64, 22.63], [0.83, 10.42, 4.02], [4.19, 10.42, 4.03], [2.51, 14.16, 4.13], [5.86, 14.13, 4.14], [4.18, 8.21, 5.46], [0.85, 8.21, 5.45], [5.86, 11.92, 5.5], [2.51, 11.92, 5.54], [4.18, 14.52, 7.79], [0.85, 14.54, 7.82], [5.86, 10.68, 7.86], [2.49, 10.68, 7.86], [0.86, 12.35, 9.19], [4.17, 12.28, 9.18], [5.89, 8.48, 9.29], [2.49, 8.47, 9.29], [0.88, 11.17, 11.41], [4.18, 11.11, 11.48], [5.72, 14.64, 11.67], [2.62, 14.79, 11.61], [2.21, 12.5, 13.04], [6.24, 12.41, 12.9], [6.11, 8.74, 13.65], [2.27, 8.79, 13.65], [5.67, 11.01, 15.01], [2.65, 11.0, 15.04], [4.01, 15.1, 15.22], [0.85, 14.9, 15.24], [5.83, 12.28, 17.44], [2.49, 12.28, 17.36], [4.19, 8.53, 17.46], [0.84, 8.56, 17.48], [2.51, 14.49, 18.79], [5.84, 14.48, 18.8], [0.83, 10.77, 18.84], [4.15, 10.76, 18.89], [2.5, 8.14, 21.12], [5.85, 8.15, 21.16], [0.84, 12.0, 21.2], [4.16, 12.0, 21.22], [5.85, 10.36, 22.52], [2.5, 10.39, 22.53], [0.82, 14.21, 22.63], [4.18, 14.21, 22.64], [0.83, 6.3, 2.58], [4.19, 6.3, 2.58], [5.86, 4.37, 3.19], [2.51, 4.4, 3.31], [2.51, 1.3, 3.83], [5.86, 1.3, 3.88], [4.19, 5.95, 5.68], [0.84, 5.95, 5.69], [4.2, 2.85, 6.28], [0.86, 2.86, 6.31], [5.86, 0.92, 7.0], [2.53, 0.94, 7.03], [5.87, 5.39, 7.64], [2.52, 5.4, 7.64], [0.88, 2.48, 9.42], [4.26, 2.51, 9.58], [4.2, 6.96, 10.01], [0.79, 7.02, 10.15], [5.87, 5.02, 10.75], [2.48, 5.09, 10.73], [2.59, 1.96, 11.48], [0.88, 6.93, 13.02], [4.18, 6.21, 13.12], [4.2, 2.38, 13.46], [0.82, 3.13, 13.67], [2.46, 5.77, 15.16], [5.86, 5.76, 15.14], [2.4, 1.39, 15.94], [5.84, 1.26, 15.97], [0.76, 3.33, 16.5], [4.18, 3.19, 16.65], [4.18, 6.27, 17.15], [0.79, 6.26, 17.16], [2.48, 1.64, 19.02], [5.85, 1.62, 19.02], [2.5, 4.72, 19.62], [5.85, 4.72, 19.62], [0.83, 6.64, 20.36], [4.17, 6.64, 20.36], [0.83, 2.18, 20.97], [4.18, 2.17, 20.98], [5.85, 5.08, 22.77], [2.51, 5.08, 22.83], [2.51, 0.62, 23.34], [5.85, 0.59, 23.46], [0.83, 2.52, 24.07], [4.18, 2.52, 24.07], [0.84, 13.86, 2.58], [4.18, 13.86, 2.58], [5.86, 11.92, 3.2], [2.51, 11.96, 3.31], [2.51, 8.86, 3.83], [5.86, 8.86, 3.89], [4.19, 13.5, 5.68], [0.84, 13.51, 5.7], [4.18, 10.42, 6.3], [0.83, 10.41, 6.29], [5.87, 8.49, 7.03], [2.5, 8.49, 7.03], [5.85, 12.95, 7.64], [2.51, 12.95, 7.65], [0.79, 10.04, 9.5], [4.18, 10.02, 9.47], [4.21, 14.51, 10.04], [0.87, 14.54, 10.14], [5.87, 12.56, 10.72], [2.54, 12.64, 10.81], [5.88, 9.54, 11.49], [2.48, 9.54, 11.48], [0.88, 14.43, 13.03], [5.21, 13.98, 13.87], [4.19, 10.09, 13.49], [0.82, 10.65, 13.6], [2.59, 13.33, 15.13], [2.52, 8.83, 15.9], [5.83, 8.86, 15.87], [0.85, 10.77, 16.52], [4.2, 10.78, 16.66], [4.2, 13.85, 17.12], [0.84, 13.86, 17.2], [2.5, 9.18, 19.01], [5.83, 9.2, 19.04], [2.5, 12.29, 19.62], [5.84, 12.27, 19.66], [0.82, 14.21, 20.36], [4.17, 14.2, 20.36], [0.83, 9.74, 20.96], [4.17, 9.73, 20.98], [5.85, 12.64, 22.77], [2.5, 12.64, 22.83], [2.51, 8.18, 23.34], [5.85, 8.15, 23.46], [0.83, 10.08, 24.08], [4.18, 10.08, 24.07], [5.75, 1.93, 11.48]]}, "run_times": ["search for forms and paths on the learned potential PET-MAD (223 atoms): 10,504 s on 16 vCPUs (Intel Xeon).", "r²SCAN relaxations of forms, paths and saddles in the DFT code, 33 runs (223 atoms): 13 to 142 s each on one H100.", "force constants on the learned potential PET-MAD, from which DFT's optimiser starts, 28 runs (223 atoms): 87 to 399 s each on 8 vCPUs (AMD EPYC, Intel Xeon).", "search for forms and paths on the learned potential PET-MAD, 16 runs (95 to 223 atoms): 2 to 626 s each on 8 vCPUs (AMD EPYC, Intel Xeon).", "r²SCAN single point, with a search for lower electronic states, in the DFT code, 19 runs (223 atoms): 56 to 76 s each on one H100.", "PBEsol stresses of the perfect crystal, for its lattice, in the DFT code (8 atoms): 54 s on 16 vCPUs (AMD EPYC).", "PBEsol single point, with a search for lower electronic states, in the DFT code, 5 runs (223 atoms): 30 to 41 s each on one H100.", "RPBE stresses of the perfect crystal, for its lattice, in the DFT code (8 atoms): 49 s on 16 vCPUs (AMD EPYC).", "RPBE single point, with a search for lower electronic states, in the DFT code, 5 runs (223 atoms): 31 to 33 s each on one H100.", "r²SCAN single point, with a search for lower electronic states, in the DFT code (224 atoms): 55 s on one H200.", "PBEsol single point, with a search for lower electronic states, in the DFT code (224 atoms): 27 s on one H200.", "RPBE single point, with a search for lower electronic states, in the DFT code (224 atoms): 39 s on one H200.", "r²SCAN relaxations of forms, paths and saddles in the DFT code, 20 runs (95 atoms): 135 to 821 s each on 8 vCPUs (AMD EPYC, AMD EPYC 9755, Intel Xeon, Intel Xeon 6975P-C).", "r²SCAN single point, with a search for lower electronic states, in the DFT code, 9 runs (95 to 96 atoms): 362 to 669 s each on 8 vCPUs (AMD EPYC, AMD EPYC 9755, Intel Xeon).", "PBEsol single point, with a search for lower electronic states, in the DFT code, 5 runs (95 to 96 atoms): 172 to 290 s each on 8 vCPUs (AMD EPYC, AMD EPYC 9755).", "RPBE single point, with a search for lower electronic states, in the DFT code, 5 runs (95 to 96 atoms): 156 to 321 s each on 8 vCPUs (AMD EPYC, AMD EPYC 9755, Intel Xeon)."]}